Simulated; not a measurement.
{"material": "amorphous SiO₂/largely crystalline HfO₂ with an oxide layer of 75% Pa and 25% Nb", "family": "dipole layers between amorphous silica and largely crystalline hafnia", "design": {"dopant": "Nb", "codopant": "Pa", "share": 75}, "added_cations_1e14_per_cm2": {"Nb": 1.81, "Pa": 5.44}, "method": "Learned potentials made this structure. NEP89 quenched the two films, and PET-MAD relaxed them, and then, with every mass set to 25 u, melted the middle of the stack at 5000 K, held it at 3200 K for 4.5 ps, cooled it to 1400 K in 9 ps and then to 100 K, and relaxed it. r²SCAN at 500 eV (PAW, Γ point, dipole correction) then relaxed it for up to 12 steps, towards 0.12 eV/Å. Atoms tagged 0 stayed where the potentials put them, and those tagged 2 moved as one body. The undoped stacks' and crystalline oxides' values were calculated beforehand in the DFT code, with the same PAW files. A threshold shift is the vacuum step of a blank, which is the same stack with a layer of HfO₂, less this stack's.", "check_against_measurements": "This method missed its check: for six elements, differences between mean shifts were 0.32 V off, where 0.25 was allowed and predicting no change gives 0.44. That supports a large change's direction, and not its size. The other quantities are unchecked. No measured shift was compared for Nb. No measured shift was compared for Pa.", "limits": "There is no silicon channel, gate metal or fixed charge, and the layer was put at the interface by hand. The potentials have no explicit long-range electrostatics. PET-MAD's energies favour large dipoles more than r²SCAN's do, so it probably exaggerates differences between layers. The slab's free faces can set its gap. The melt's height is fixed by an assumed volume for each oxide, which the added thickness mostly repeats.", "note": "This is one small glass. Its step scatters from glass to glass by 0.6 to 1.2 V, depending on the layer, so only the mean of many is a prediction. A state's shares are as the DFT code divides it among the atoms, and another division would give other shares.", "zero_of_the_shifts": "The blank only adds HfO₂ to HfO₂, which should shift nothing, yet its vacuum step lies 0.26 ± 0.05 V from that of the stack with no layer, for an unknown cause. So the zero of these shifts is unsure by about that much, and those from the blank were mostly more negative than the measured ones. This layer's mean shift is negative from the blank and positive from the stack with no layer, so the calculation doesn't show which way it moves a threshold.", "threshold_shift_of_all_cells_V": {"mean": -0.155, "standard_error": 0.06, "cells": 128, "mean_from_the_stack_with_no_layer": 0.11}, "r2SCAN": {"vacuum_step_hafnia_less_silica_eV": -1.92, "slab_gap_eV": 2.713, "highest_filled_state_shares": {"O": 0.94, "Si": 0.03, "Hf": 0.0, "Pa": 0.03, "Nb": 0.0}, "lowest_empty_state_shares": {"O": 0.1, "Si": 0.0, "Hf": 0.01, "Pa": 0.89, "Nb": 0.0}, "threshold_shift_V": 0.294, "largest_force_left_eV_per_angstrom": 0.1, "dopants": {"Nb": {"effective_coordination_number": 4.68, "oxygen_bond_angstrom": 1.92, "share_of_its_oxygens_on_Si": 0.36, "share_of_its_oxygens_on_Hf": 0.27}, "Pa": {"effective_coordination_number": 5.65, "oxygen_bond_angstrom": 2.194, "share_of_its_oxygens_on_Si": 0.42, "share_of_its_oxygens_on_Hf": 0.42}}, "Si_O_Si_bridges": 38, "oxygens_on_one_Si": 20, "O_O_bonds": 0}, "structure_from_the_learned_potentials": {"cell_angstrom": [10.5, 10.5, 30.0], "elements": "O Si O O O O O O O O O O O Si Si Si O O Si Si O O O O Si Si O Si Si O Si O Si O O O O Si O Si Si O O O Si O O O O O Si O O O O O O O Si O Si O Si O O Si Si Si Si O O O O Hf O O O Hf O O O Hf O O Hf O O Hf Hf O O Hf O O O O Hf O O O O Hf Hf O Hf O Hf Hf O Hf O O O Hf O O Hf O O Hf O O O Hf Hf O Hf O O O O Hf Hf O O Hf O O O O O Hf O O Pa O Pa Pa O O Pa O O Nb O O O O O Nb Pa O O Pa O O O O O O O O", "tags": "1001100011101111001100100000111001101100011111010110100111100001110011001211212221112211222111111221212222212112122211212211211122122112211122211111111111111111111111111111", "positions_angstrom": [[10.488, 3.828, 12.809], [8.002, 7.991, 6.122], [7.133, 3.147, 7.493], [8.15, 6.445, 9.546], [1.254, 4.908, 10.507], [8.863, 3.274, 5.585], [6.727, 7.056, 5.735], [1.797, 2.548, 8.572], [3.911, 8.337, 16.484], [5.676, 3.747, 12.087], [0.58, 9.222, 11.848], [3.029, 1.208, 6.658], [9.146, 0.419, 11.797], [3.141, 4.307, 15.48], [0.796, 2.978, 16.694], [6.591, 6.297, 14.162], [7.755, 9.486, 5.46], [6.931, 1.698, 5.236], [3.187, 2.257, 10.84], [4.296, 8.021, 14.954], [6.109, 5.636, 7.868], [7.339, 0.576, 7.596], [3.351, 0.88, 10.054], [2.779, 5.827, 8.474], [5.842, 5.8, 6.281], [6.678, 1.872, 8.363], [9.803, 2.257, 8.041], [6.895, 0.259, 6.038], [3.957, 9.889, 9.821], [5.661, 7.021, 9.948], [0.626, 3.688, 11.359], [10.271, 7.116, 8.253], [10.006, 3.238, 6.722], [0.656, 1.087, 13.765], [7.961, 2.966, 12.146], [5.298, 10.439, 6.04], [6.799, 4.514, 10.065], [6.842, 3.279, 11.039], [10.113, 4.796, 7.168], [2.876, 5.554, 6.874], [8.895, 7.682, 8.912], [6.848, 2.023, 9.976], [10.092, 2.939, 10.353], [3.084, 8.59, 10.245], [10.049, 9.966, 10.826], [4.803, 0.837, 17.049], [8.03, 8.326, 7.707], [3.6, 3.651, 10.098], [1.516, 6.285, 6.289], [1.312, 9.197, 16.295], [4.833, 3.087, 13.247], [4.183, 9.732, 8.206], [5.973, 6.486, 12.702], [0.881, 2.665, 6.073], [4.234, 6.1, 6.15], [9.224, 8.844, 9.996], [3.086, 10.08, 12.516], [3.424, 5.989, 11.147], [2.783, 5.106, 9.964], [3.01, 3.944, 6.68], [10.464, 6.344, 6.829], [6.355, 4.455, 5.466], [4.367, 0.51, 7.243], [5.144, 9.117, 14.052], [0.324, 0.449, 9.736], [6.644, 5.921, 9.353], [2.219, 2.569, 6.992], [7.271, 3.165, 5.88], [0.322, 1.986, 9.237], [5.237, 9.666, 10.833], [9.401, 7.14, 5.823], [5.075, 1.674, 8.146], [6.548, 2.854, 17.373], [9.157, 10.046, 24.336], [1.1, 6.258, 18.307], [0.376, 7.114, 21.147], [5.656, 8.583, 22.943], [7.248, 3.153, 19.447], [2.157, 0.806, 22.756], [2.158, 3.331, 22.944], [7.407, 0.84, 24.712], [0.577, 10.374, 17.713], [6.313, 9.723, 18.135], [7.411, 4.702, 20.802], [7.406, 7.464, 23.232], [3.905, 6.09, 24.704], [6.872, 4.911, 15.011], [1.363, 3.49, 20.078], [2.157, 10.048, 24.337], [3.908, 8.898, 24.764], [9.155, 0.8, 22.753], [1.885, 7.321, 16.803], [4.498, 9.793, 20.118], [9.029, 9.453, 17.419], [7.265, 9.616, 15.539], [7.507, 1.924, 21.172], [4.126, 9.551, 18.171], [3.907, 0.84, 24.707], [2.157, 8.581, 22.945], [1.713, 2.461, 11.424], [5.658, 6.057, 22.751], [2.132, 6.878, 20.206], [3.907, 2.215, 23.237], [9.157, 3.326, 22.948], [5.657, 4.799, 24.333], [7.404, 3.65, 24.762], [3.905, 7.466, 23.234], [6.047, 0.235, 20.761], [7.406, 8.898, 24.759], [9.104, 5.932, 20.723], [7.769, 9.805, 20.371], [0.408, 3.647, 24.762], [5.442, 4.456, 19.156], [5.658, 10.049, 24.336], [9.158, 8.577, 22.944], [0.404, 6.088, 24.712], [7.594, 8.278, 18.86], [2.567, 5.004, 20.212], [9.16, 6.05, 22.752], [9.3, 0.793, 20.54], [2.151, 6.054, 22.754], [3.907, 3.649, 24.762], [5.958, 7.005, 18.783], [9.724, 5.786, 17.586], [0.406, 7.461, 23.238], [5.469, 1.903, 14.164], [5.704, 6.02, 20.554], [10.217, 4.134, 16.563], [0.407, 8.897, 24.764], [7.406, 6.091, 24.704], [4.01, 7.116, 21.066], [2.156, 4.798, 24.336], [7.406, 2.213, 23.238], [0.256, 2.154, 21.116], [3.19, 2.447, 20.155], [0.407, 2.212, 23.236], [5.657, 3.332, 22.942], [9.2, 7.108, 19.13], [7.841, 7.007, 16.986], [7.975, 4.721, 18.171], [5.659, 0.806, 22.755], [9.157, 4.798, 24.336], [0.405, 0.838, 24.708], [10.135, 4.55, 19.747], [6.232, 5.176, 17.072], [2.674, 8.119, 18.639], [1.338, 9.584, 13.789], [4.522, 7.7, 11.567], [2.579, 0.394, 18.18], [7.909, 7.212, 14.307], [3.938, 2.3, 18.279], [3.97, 2.008, 12.303], [0.088, 10.179, 19.612], [4.324, 0.327, 13.683], [2.578, 5.764, 15.771], [5.693, 1.747, 19.537], [5.337, 6.779, 15.171], [0.192, 1.487, 16.667], [10.343, 7.095, 16.171], [8.693, 8.354, 15.624], [7.24, 0.832, 16.775], [3.092, 0.344, 14.937], [8.227, 1.677, 15.191], [9.351, 1.962, 13.294], [3.913, 4.132, 14.051], [8.562, 1.673, 18.831], [4.249, 4.028, 16.669], [7.337, 7.261, 20.993], [2.899, 7.855, 14.129], [1.601, 3.074, 18.141], [2.015, 3.143, 15.615], [9.801, 9.271, 14.462]]}, "structure_after_r2SCAN": {"cell_angstrom": [10.5, 10.5, 30.0], "elements": "O Si O O O O O O O O O O O Si Si Si O O Si Si O O O O Si Si O Si Si O Si O Si O O O O Si O Si Si O O O Si O O O O O Si O O O O O O O Si O Si O Si O O Si Si Si Si O O O O Hf O O O Hf O O O Hf O O Hf O O Hf Hf O O Hf O O O O Hf O O O O Hf Hf O Hf O Hf Hf O Hf O O O Hf O O Hf O O Hf O O O Hf Hf O Hf O O O O Hf Hf O O Hf O O O O O Hf O O Pa O Pa Pa O O Pa O O Nb O O O O O Nb Pa O O Pa O O O O O O O O", "tags": "1001100011101111001100100000111001101100011111010110100111100001110011001211212221112211222111111221212222212112122211212211211122122112211122211111111111111111111111111111", "positions_angstrom": [[10.535, 3.759, 12.831], [8.002, 7.991, 6.122], [7.133, 3.147, 7.493], [8.151, 6.459, 9.563], [1.297, 4.902, 10.541], [8.863, 3.274, 5.585], [6.727, 7.056, 5.735], [1.797, 2.548, 8.572], [4.048, 8.312, 16.423], [5.79, 3.729, 12.054], [0.683, 9.225, 11.8], [3.029, 1.208, 6.658], [9.209, 0.386, 11.785], [3.323, 4.269, 15.442], [1.051, 2.888, 16.68], [6.722, 6.258, 14.117], [7.755, 9.486, 5.46], [6.931, 1.698, 5.236], [3.25, 2.263, 10.833], [4.487, 7.981, 14.913], [6.109, 5.636, 7.868], [7.339, 0.576, 7.596], [3.365, 0.879, 10.053], [2.779, 5.827, 8.474], [5.842, 5.8, 6.281], [6.678, 1.872, 8.363], [9.803, 2.257, 8.041], [6.895, 0.259, 6.038], [3.98, 9.888, 9.817], [5.667, 6.954, 9.997], [0.694, 3.669, 11.379], [10.271, 7.116, 8.253], [10.006, 3.238, 6.722], [0.696, 0.973, 13.73], [8.068, 2.925, 12.102], [5.298, 10.439, 6.04], [6.893, 4.468, 10.012], [6.942, 3.25, 11.003], [10.113, 4.796, 7.168], [2.876, 5.554, 6.874], [8.895, 7.682, 8.912], [6.881, 1.979, 9.973], [10.173, 2.895, 10.382], [3.124, 8.584, 10.257], [10.11, 9.941, 10.799], [5.085, 0.744, 17.03], [8.03, 8.326, 7.707], [3.642, 3.664, 10.088], [1.516, 6.285, 6.289], [1.482, 9.128, 16.171], [4.957, 3.048, 13.201], [4.183, 9.732, 8.206], [6.016, 6.471, 12.711], [0.881, 2.665, 6.073], [4.234, 6.1, 6.15], [9.248, 8.83, 10.002], [3.194, 10.023, 12.494], [3.454, 6.022, 11.131], [2.813, 5.117, 9.965], [3.01, 3.944, 6.68], [10.464, 6.344, 6.829], [6.355, 4.455, 5.466], [4.367, 0.51, 7.243], [5.308, 9.1, 14.013], [0.36, 0.429, 9.703], [6.665, 5.892, 9.348], [2.219, 2.569, 6.992], [7.271, 3.165, 5.88], [0.34, 1.967, 9.213], [5.279, 9.655, 10.798], [9.401, 7.14, 5.823], [5.075, 1.674, 8.146], [6.73, 2.799, 17.308], [9.351, 9.899, 24.261], [1.33, 6.16, 18.253], [0.571, 6.976, 21.075], [5.851, 8.435, 22.868], [7.452, 3.038, 19.403], [2.351, 0.658, 22.681], [2.352, 3.183, 22.87], [7.602, 0.692, 24.637], [0.863, 10.279, 17.666], [6.491, 9.526, 18.095], [7.612, 4.563, 20.763], [7.6, 7.316, 23.158], [4.099, 5.943, 24.629], [7.0, 4.852, 14.934], [1.618, 3.358, 20.05], [2.352, 9.9, 24.263], [4.102, 8.751, 24.689], [9.349, 0.652, 22.678], [2.055, 7.26, 16.743], [4.686, 9.678, 20.078], [9.202, 9.39, 17.331], [7.438, 9.531, 15.502], [7.698, 1.783, 21.1], [4.316, 9.483, 18.128], [4.101, 0.693, 24.633], [2.351, 8.433, 22.87], [1.809, 2.481, 11.485], [5.852, 5.909, 22.676], [2.323, 6.775, 20.129], [4.101, 2.068, 23.162], [9.351, 3.178, 22.873], [5.851, 4.652, 24.258], [7.598, 3.502, 24.688], [4.1, 7.319, 23.16], [6.247, 0.096, 20.696], [7.6, 8.75, 24.684], [9.314, 5.793, 20.658], [7.969, 9.661, 20.315], [0.602, 3.5, 24.688], [5.622, 4.25, 19.125], [5.852, 9.901, 24.261], [9.353, 8.43, 22.87], [0.598, 5.941, 24.638], [7.749, 8.099, 18.845], [2.782, 4.906, 20.141], [9.354, 5.902, 22.677], [9.502, 0.65, 20.474], [2.345, 5.907, 22.679], [4.102, 3.502, 24.687], [6.144, 6.784, 18.701], [9.956, 5.679, 17.56], [0.601, 7.313, 23.163], [5.586, 1.871, 14.128], [5.871, 5.842, 20.499], [10.458, 4.028, 16.553], [0.602, 8.749, 24.689], [7.6, 5.944, 24.629], [4.216, 6.987, 20.982], [2.351, 4.651, 24.261], [7.6, 2.065, 23.163], [0.442, 2.026, 21.037], [3.446, 2.332, 20.102], [0.602, 2.064, 23.162], [5.851, 3.185, 22.867], [9.4, 6.994, 19.077], [8.024, 6.878, 16.927], [8.196, 4.619, 18.147], [5.854, 0.659, 22.681], [9.351, 4.65, 24.261], [0.599, 0.69, 24.633], [10.374, 4.429, 19.694], [6.483, 5.069, 17.021], [2.803, 8.108, 18.58], [1.476, 9.516, 13.732], [4.559, 7.71, 11.569], [2.819, 0.372, 18.098], [8.066, 7.137, 14.253], [4.225, 2.278, 18.224], [4.084, 1.981, 12.264], [0.299, 10.066, 19.54], [4.458, 0.294, 13.638], [2.722, 5.713, 15.701], [5.929, 1.575, 19.42], [5.547, 6.768, 15.209], [0.424, 1.41, 16.695], [10.528, 7.009, 16.16], [8.858, 8.266, 15.588], [7.469, 0.697, 16.813], [3.228, 0.308, 14.886], [8.395, 1.55, 15.198], [9.42, 1.9, 13.259], [4.057, 4.11, 14.0], [8.742, 1.536, 18.758], [4.441, 4.04, 16.631], [7.506, 7.114, 20.899], [3.138, 7.784, 14.026], [1.896, 3.016, 18.1], [2.246, 3.059, 15.577], [9.99, 9.076, 14.365]]}, "run_times": ["melt and quench of 2 cells with the learned potential PET-MAD, 64 runs (172 atoms): 2,257 to 5,533 s each on 4 vCPUs (AMD EPYC, Intel Xeon).", "r²SCAN relaxation, 128 runs (172 atoms): 308 to 2,374 s each on 16 vCPUs (AMD EPYC, Intel Xeon).", "HSE06 single point, 4 runs (172 atoms): 555 to 691 s each on 16 vCPUs (AMD EPYC)."]}